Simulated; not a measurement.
{"formula": "YAcFe2O6", "space_group": "Cm", "property": "refractive index and optical absorption", "method": {"name": "r²SCAN+U by independent particles, moved to HSE06's gap, without excitons, local fields, phonons or spin–orbit coupling", "program": "dft", "known_error": "We have no test on magnets, and in our tests on 54 other crystals with direct gaps over 1.2 eV, it missed the refractive index measured below the gap by 3% on average."}, "notes": ["In a magnet one shift for all transitions is crude, and those within an ion's own shell, which colour many such crystals, are missing.", "The onsets share the error of HSE06's gap. In our tests on 44 magnetic insulators of 3d metals, HSE06 missed the measured gap, mostly an edge of absorption, by 0.7 eV on average, and was usually too wide.", "Coordinates of k are in the reciprocal axes of the conventional cell.", "The remaining notes are on the crystal's structure and ground state.", "In our tests on oxides, the gap in r²SCAN with a U missed measured ones by 0.5 eV on average, and was about as often too wide as too narrow.", "r²SCAN+U can choose the wrong magnetic order, or give one to a crystal that really has none."], "values": {"refractive_index_at_long_wavelengths": 2.2, "electronic_permittivity": 4.85, "refractive_index_at_589_nm": 2.28, "refractive_index_at_589_nm_by_polarisation": {"along b": 2.27, "at 67° from c": 2.28, "at 22° from a": 2.3}, "birefringence_at_long_wavelengths": 0.03, "birefringence_at_589_nm": 0.029, "abbe_number": 20, "onset_of_direct_absorption_at_1_per_μm_eV": 3.66, "onset_above_band_gap_eV": 0.07, "onset_of_direct_absorption_at_10_per_μm_eV": 3.99, "direct_absorption_at_589_nm_per_μm": 0, "efficiency_of_an_ideal_solar_cell_0.5_μm_thick_by_direct_absorption_percent": 0.7}, "structure": {"cell": {"a": 7.857, "b": 7.821, "c": 5.554, "beta": 134.84}, "sites": [["Y", "2a", 0, 0, 0], ["Fe", "4b", 0.0216, 0.2504, 0.5449], ["Ac", "2a", 0.5194, 0, 0.0468], ["O", "2a", 0.0212, 0, 0.4319], ["O", "2a", 0.5653, 0, 0.6561], ["O", "4b", 0.2553, 0.1932, 0.0528], ["O", "4b", 0.2876, 0.2935, 0.5758]], "relaxed_in": "r²SCAN+U (U = 2.5 eV on Fe)", "starting_structure": "a calculated one from the Alexandria database"}, "ground_state": {"method": "r²SCAN+U", "program": "dft", "energy_above_hull_meV_per_atom": 47, "magnetic_order": "antiferromagnetic"}, "notes_on_the_results": {"notes": ["Every transition is moved up by 0.95 eV, which makes the least direct gap 3.61 eV, as in HSE06. That is also its band gap, to within 0.02 eV.", "The transition across r²SCAN+U's least direct gap, at the zone-boundary point k = (0.5, 0.5, −0.5), is weak: its Kane energy 2|p|²/m is 0.06 eV, as a mean over polarisations. The first transition at that point whose mean Kane energy is 1 eV or more lies 1.38 eV higher.", "Some polarisation reaches 1 per μm at 3.62 eV, and at 3.76 eV all of them do, a spread of 0.14 eV. The first polarisation lies nearly perpendicular to the bc plane and the last along b, 90° apart.", "Up to 11 eV, the mean ε₂, smoothed by 0.1 eV, has peaks of 2.2 at 4.2 eV, 7.9 at 5.2 eV and 5.5 at 9.9 eV."]}, "run_times": {"this_property": ["HSE06 single point with band energies (10 atoms, 60 k-points, bands at 8 k-points, spin-polarised): 59 s on 16 vCPUs (Intel Xeon).", "r²SCAN+U single point with independent-particle optics, 2 runs (10 atoms, 300 k-points, spin-polarised): 99 s (1 k-point for the optics, 43 empty bands) and 13 min (55 empty bands, k·p interpolation between the k-points) on 16 vCPUs (Intel Xeon).", "Together these used 4.3 vCPU-hours."]}}